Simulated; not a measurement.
{"material": "amorphous Hf₆₂Zr₃₈ oxynitride with 47% N", "nominal_atomic_percent": {"Hf": 23.67, "N": 29.06, "O": 32.77, "Zr": 14.51}, "how_its_cells_were_made": "The learned potential PET-MAD-S 1.6 cooled 6 melts of about 99 atoms (starting temperature 4400 to 4500 K) at 97 to 290 K/ps, with its pressure corrected to DFT's, to 45% of their starting temperature, and then to 300 K in a few ps. VASP, in r²SCAN+rVV10 without spin, then relaxed each glass's atoms and volume at 0 K. Springs kept the hot anions from pairing. So fast a quench leaves more disorder than a real glass has, and the composition may really crystallise or unmix.", "remarks": ["Some of these results are doubtful; see the notes after them."], "cell": "Number 4 of 5. One cell's values scatter about the glass's.", "atoms_in_the_cell": {"Hf": 24, "N": 30, "O": 33, "Zr": 15}, "structure": {"method": "A learned potential's quench, last relaxed in r²SCAN+rVV10 by our DFT code.", "cubic_cell_side_angstrom": 10.912, "positions_angstrom": {"Hf": [[7.24, 6.06, 2.11], [2.28, 3.35, 8.46], [1.46, 8.3, 5.81], [2.32, 5.01, 5.49], [4.16, 9.96, 5.97], [7.4, 0.99, 6.76], [4.34, 2.2, 5.14], [6.72, 2.09, 1.93], [9.72, 3.35, 7.07], [6.7, 9.9, 3.9], [7.43, 3.47, 4.69], [6.44, 9.24, 8.4], [9.31, 9.06, 6.7], [4.0, 6.89, 8.03], [2.33, 6.08, 10.54], [0.07, 9.6, 0.9], [1.2, 9.0, 8.86], [9.46, 0.96, 4.07], [5.3, 0.87, 9.77], [0.35, 3.49, 0.05], [7.26, 6.38, 9.19], [1.49, 10.6, 3.53], [1.01, 0.66, 6.44], [4.29, 7.97, 3.33]], "N": [[8.49, 4.82, 5.87], [0.64, 2.34, 7.54], [5.68, 0.23, 7.84], [2.87, 9.2, 4.41], [5.62, 8.37, 4.81], [6.15, 2.69, 6.19], [6.37, 4.19, 1.32], [7.8, 7.77, 7.72], [6.46, 5.33, 4.09], [7.8, 8.43, 2.75], [0.09, 9.8, 5.15], [3.73, 5.16, 9.27], [10.86, 7.81, 1.91], [7.92, 7.03, 0.21], [3.29, 3.63, 4.1], [6.48, 4.44, 9.39], [2.87, 7.88, 9.52], [8.94, 7.51, 5.25], [0.69, 10.58, 10.08], [10.36, 10.47, 2.63], [1.02, 4.75, 9.36], [0.2, 7.4, 10.04], [0.07, 7.96, 7.37], [8.16, 10.46, 5.2], [8.93, 2.11, 5.75], [0.83, 4.74, 3.86], [3.45, 3.69, 6.7], [0.6, 1.46, 4.51], [8.34, 2.39, 3.08], [2.64, 6.71, 6.57]], "O": [[6.98, 1.77, 10.68], [10.62, 10.53, 7.67], [0.28, 4.98, 6.51], [0.54, 7.22, 4.35], [9.43, 4.43, 0.38], [9.08, 10.04, 10.89], [2.26, 9.75, 7.16], [9.93, 2.17, 10.3], [5.03, 9.18, 1.87], [2.84, 1.16, 2.89], [9.17, 5.9, 2.81], [6.94, 0.05, 2.11], [1.95, 10.1, 1.56], [9.03, 5.08, 8.7], [0.96, 2.26, 1.52], [8.21, 10.4, 8.07], [0.87, 5.3, 1.07], [3.25, 6.2, 3.82], [4.53, 1.94, 0.7], [5.62, 2.71, 3.5], [3.49, 4.76, 1.13], [6.13, 9.89, 10.34], [2.08, 2.4, 10.22], [4.82, 8.66, 7.37], [8.39, 2.24, 8.29], [2.86, 7.42, 1.29], [4.46, 2.59, 9.01], [5.34, 0.29, 4.85], [5.76, 5.95, 7.23], [3.69, 10.64, 10.39], [5.58, 7.57, 9.62], [3.01, 0.85, 5.91], [5.32, 6.61, 2.13]], "Zr": [[8.11, 3.39, 10.09], [9.78, 8.57, 3.59], [7.49, 9.26, 0.95], [4.72, 4.67, 2.92], [4.82, 3.93, 10.73], [4.19, 8.72, 0.05], [7.06, 6.69, 5.65], [1.48, 6.43, 2.66], [9.98, 5.66, 4.74], [5.32, 3.95, 7.62], [9.96, 6.48, 0.6], [1.52, 2.86, 3.36], [9.8, 0.4, 9.36], [2.63, 1.03, 0.8], [10.75, 6.14, 8.29]]}}, "density": {"method": "The volume that VASP's r²SCAN+rVV10 gave after the learned potential's quench.", "known_error": "It was 4% from the measured density (root mean square) in 45 oxide glasses and dense films.", "g_per_cm3": 8.43}, "thermal_conductivity": {"method": "Calculated by the harmonic theory of Allen and Feldman, in r²SCAN+rVV10 without spin, by our plane-wave PAW DFT code. That relaxed the cell's atoms again at its volume, to 0.003 eV/Å, and found its force constants by perturbation theory, at 500 eV and Γ. They were interpolated to 4×4×4 wavevectors, with the long-ranged forces of the Born charges. A mode's diffusivity sums its couplings to the others by the heat flux, and we gave that sum's delta function a Gaussian's standard deviation of 1.1 meV, which is four spacings of the lower half of the modes. The modes have Bose–Einstein statistics, and the structure is frozen at every temperature. Anharmonicity, the long free paths of sound waves, any electrons' heat and a film's interfaces are left out.", "known_error": "It usually reads low, and it failed its check on films. For about 55 bulk oxide glasses at room temperature, it gave a median 0.8 of the measured value, and 0.65 to 1.1 for eight in ten. About a quarter of those were measured as diffusivities, which we multiplied by our own heat capacities. For 19 oxide and nitride films the median was 0.8 too, but that range was 0.5 to 1.6, and it predicted the changes between one laboratory's films no better than assuming none. In–Zn and In–Ga–Zn oxides read 0.45 to 0.75, and no oxide of Hf or Zr could be checked. Other temperatures are nearly unchecked, and the cold values can be much lower still, as Si₃N₄'s was at 100 K.", "at_300_k_w_per_m_k": 0.872, "along_x_y_and_z_at_300_k_w_per_m_k": [0.861, 0.888, 0.866], "by_temperature_w_per_m_k": {"100 K": 0.433, "150 K": 0.595, "200 K": 0.718, "250 K": 0.807, "300 K": 0.872, "400 K": 0.952, "500 K": 0.997, "600 K": 1.02}}, "dielectric_response": {"method": "Perturbation theory in r²SCAN+rVV10 by our DFT code, on a shifted 2×2×2 mesh, with the ions' part from the harmonic modes at Γ. One soft mode can dominate that part in a cell.", "known_error": "These weren't themselves checked against measurements. In 356 oxide cells both constants were a median 2% above those of a method in VASP, whose static constant erred by about 25% against measured oxides. That one was 1.6 to 1.8 times too high for five of nine films with much La or Zr, and only 0.4 to 0.6 of the four highest measured constants, those of Nb₂O₅, SrTa₂O₆, LaLuO₃ and a bismuth borate.", "electronic_dielectric_constant": 6.23, "static_dielectric_constant": 28.5, "mean_born_charges_e": {"Hf": 4.87, "N": -3.45, "O": -2.77, "Zr": 5.2}}, "notes_on_the_results": {"remarks": ["2 of the 6 melts showed Bragg peaks at first, and ended amorphous only when cooled again, faster.", "1 of the 6 melts ended with crystallites or stacked layers, and is left out."]}, "run_times": ["r²SCAN+rVV10 relaxation, perturbation theory with a field and Allen–Feldman sums in our DFT code (102 atoms): 795 s on 16 vCPUs (AMD EPYC)."]}